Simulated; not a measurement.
{"formula": "Ni4Rh5", "space_group": "I4/mmm", "property": "magnetocrystalline anisotropy and orbital moments", "method": {"name": "r²SCAN with spin–orbit coupling, in the projected form, by second variation, summed by tetrahedra, without the spins' canting", "program": "dft", "known_error": "On 20 ferromagnetic metals in our tests, given their measured structures and orders, it had the measured easy direction for 16 and the anisotropy constant within a factor of two for 10, but another order can reverse its sign. r²SCAN has no unique form for spins that can tilt. On 60 random magnets with small cells, in the DFT code but with smearing, older PAW data and coarser k-meshes, the spin–orbit part in its multicollinear form, which we trust less, differed from the projected form's by a median of 21%, and had the other sign for 6."}, "notes": ["The anisotropy field is 2K/M, the magnetic hardness is √(K/μ₀M²), and the bound on the energy product is for a coercivity as large as that field.", "The anisotropy is for 0 K, and includes the dipolar energy. We haven't tested the orbital moments against measurements.", "An element's sites are numbered as they come in the structure.", "The remaining notes are on the crystal's structure and ground state.", "r²SCAN can give a metal moments that are too large, or that the real one lacks, and can choose the wrong order."], "caution": "The crystal's structure or ground state is in some doubt; see the notes after the results.", "structure": {"cell": {"a": 7.855, "c": 3.674}, "sites": [["Ni", "8h", 0.3329, 0.3329, 0], ["Rh", "2a", 0, 0, 0], ["Rh", "8i", 0.3297, 0, 0]], "relaxed_in": "r²SCAN", "starting_structure": "a calculated one from the Alexandria database"}, "values": {"anisotropy_constant_MJ_per_m3": 1.07, "anisotropy_energy_meV_per_magnetic_atom": 0.084, "easy_axis": "c", "direction_is_clear_of_the_k_point_error": true, "anisotropy_field_T": 3.4, "magnetic_hardness_parameter": 1.46, "bound_on_the_energy_product_kJ_per_m3": 125, "spin_magnetisation_T": 0.79, "orbital_moments_μB": {"spins along c": {"Ni": 0.063, "Rh1": 0.052, "Rh2": 0.053}, "spins along a": {"Ni": 0.056, "Rh1": 0.06, "Rh2": 0.053}}}, "ground_state": {"method": "r²SCAN", "program": "dft", "energy_above_hull_meV_per_atom": 35, "magnetic_order": "ferromagnetic"}, "notes_on_the_results": {"notes": ["Spin–orbit coupling is added to the collinear state by second variation. In r²SCAN the spin moments within atomic spheres are Ni 0.95, Rh1 0.93, Rh2 0.84 μB. The magnetic atoms are taken to be those of Ni, Rh1 and Rh2.", "The easy axis is c. Spins at right angles to it, along a, cost 0.084 meV per magnetic atom more, so K = 1.07 MJ/m³, to within about 0.06 from the k-points and how they are summed.", "In meV per magnetic atom, the energy along a less that along c is made of +0.085 from spin–orbit coupling in second variation with smearing, −0.001 from removing the smearing and +0.000 from the dipolar fields between the atoms (without a sample's shape). Half the change in each element's spin–orbit energy is Ni +0.001, Rh +0.073. That splits what two elements cause together equally between them, and would add up to the first part if second order were exact.", "Orbital moments are means over a site's atoms, projected on orthogonalised (Löwdin) atomic orbitals, in second variation, and positive where parallel to the atom's spin.", "The dipolar part is summed over the spin density of the run without spin–orbit coupling. It leaves out each atom's field on itself, taking an atom to be all the points that lie nearest to it.", "In its projected form, r²SCAN sees the spin density only along the direction that is being tested, so a tilt of the spins away from that direction has no exchange field. Symmetry lets the spins cant when they lie along some of these directions. The projected form leaves out the energy of that canting, which can exceed the whole anisotropy, and reverse its sign.", "The finest k-mesh has 9,720 points. The directions' energies are summed on it by tetrahedra, which have no smearing but converge more slowly with the k-mesh. The density, the spin and orbital moments and the elements' shares have a Gaussian smearing of 0.1 eV. The PAW data and the cutoff, of 528 eV, are the defaults of the DFT code.", "The remaining notes are on the crystal's structure and ground state.", "The ground state leaves out spin–orbit coupling, which is strong on Rh, and can change or remove the moments, and with them the order and any gap."]}, "run_times": {"this_property": ["r²SCAN single point (9 atoms, 360 k-points, spin-polarised): 38 s on 4 vCPUs (Intel Xeon).", "NumPy and SciPy, dipolar sum over the spin density: 9 s on 4 vCPUs (Intel Xeon).", "r²SCAN single point with force-theorem magnetic anisotropy, continued from the converged state, 2 runs (9 atoms, 360 k-points, spin-polarised): 5.5 min (2,880-point k-mesh for the non-self-consistent bands) and 13 min (9,720-point k-mesh for the non-self-consistent bands) on 4 vCPUs (Intel Xeon).", "Together these used 78 vCPU-minutes."]}}